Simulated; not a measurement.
{"formula": "VMnGaC", "space_group": "P-3m1", "property": "magnetic moments under pressure", "method": {"name": "r²SCAN, from cells of slightly less and more volume with the shape and atoms relaxed, at 0 K", "program": "dft", "known_error": "In our tests of r²SCAN on three strongly magnetic metals, the net moment's fall with pressure was within 12% of the measured one in two of them, but three times too small in YFe₂, and in 29 crystals whose d ln m/d ln V was 1 or more, another meta-GGA found no magnetic order in half, and typically differed by a factor of two in the rest."}, "notes": ["The remaining notes are on the crystal's structure and ground state.", "r²SCAN can give a metal moments that are too large, or that the real one lacks, and can choose the wrong order."], "caution": "The crystal's structure or ground state is in some doubt; see the notes after the results.", "structure": {"cell": {"a": 2.902, "c": 12.661}, "sites": [["V", "2d", "1/3", "2/3", 0.0874], ["Mn", "2d", "1/3", "2/3", 0.4162], ["Ga", "2d", "1/3", "2/3", 0.7475], ["C", "1a", 0, 0, 0], ["C", "1b", 0, 0, 0.5]], "relaxed_in": "r²SCAN", "starting_structure": "a calculated one, made by putting other elements into a structure from the Materials Project or the Crystallography Open Database and relaxing it with the learned potential PET-OMat"}, "values": {"log_moment_slope_with_log_volume": 0.73, "hydrostatic_bulk_modulus_GPa": 174}, "ground_state": {"method": "r²SCAN", "program": "dft", "energy_above_hull_meV_per_atom": 37, "magnetic_order": "ferromagnetic", "kind_of_order_is_decided_in_this_method": false}, "notes_on_the_results": {"notes": ["With 2% less and more volume (steps of 0.02 in ln V), and the shape and atoms relaxed, in the same magnetic order, the pressure changes by +3.64 and −3.32 GPa, which is a bulk modulus of 174 GPa. Each 1% of volume changes a by 0.35% and c by 0.30%.", "The integral of the spin density's size, which is 0.77 μB per atom, changes by −1.42% when squeezed and by +1.50% when stretched, so d ln m/d ln V is 0.73. The net moment changes by −0.009 and +0.010 μB per formula unit.", "The remaining notes are on the crystal's structure and ground state.", "The magnetic order is undecided, since the lowest states are too close to rank with confidence."]}, "run_times": {"this_property": ["r²SCAN relaxation in a fixed cell, 7 runs (8 atoms, 972 k-points, spin-polarised): from 11 s to 20 s (both of those: 3 steps) on 16 vCPUs (AMD EPYC), summing to 1.9 min."]}}